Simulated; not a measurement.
{"formula": "Gd4N2Se2S", "space_group": "C2/m", "property": "altermagnetism and spin splitting", "method": {"name": "r²SCAN", "program": "dft", "known_error": "Its classing of a given order agreed with a second analysis for all 137 antiferromagnets in our tests, so it is as sure as the calculated order and structure."}, "notes": ["These values belong to the calculated collinear order, which may well not be the real one, and another order would have others.", "The remaining notes are on the crystal's structure and ground state.", "The gap in r²SCAN is typically 20 to 30% too narrow, by our tests.", "r²SCAN can choose the wrong magnetic order, or give one to a crystal that really has none."], "values": {"is_altermagnet": false, "largest_spin_moment_within_a_sphere_μB": 6.85}, "structure": {"cell": {"a": 13.396, "b": 3.95, "c": 10.244, "beta": 130.36}, "sites": [["Gd", "4i", 0.2451, 0, 0.3578], ["Gd", "4i", 0.4415, 0, 0.1421], ["N", "4i", 0.3512, 0, 0.6408], ["Se", "4i", 0.1613, 0, 0.7697], ["S", "2a", 0, 0, 0]], "relaxed_in": "r²SCAN", "starting_structure": "a calculated one, made by putting other elements into a structure from the Materials Project or the Crystallography Open Database and relaxing it with the learned potential PET-OMat"}, "ground_state": {"method": "r²SCAN", "program": "dft", "energy_above_hull_meV_per_atom": 0, "magnetic_order": "antiferromagnetic"}, "notes_on_the_results": {"notes": ["In the calculated order, spins are opposed in all of the Gd1–Gd1 pairs at 3.45 Å and in all of the Gd1–Gd2 pairs at 3.70 Å. An element's sites are numbered as they come in the structure. The real crystal's pattern can be another.", "It isn't an altermagnet, since an inversion takes one spin's atoms to the other's, which makes the two spins' bands the same at every k-point. None of the orders that were searched is one."]}}